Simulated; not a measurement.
{"formula": "C12H8F2N2", "space_group": "P2_1/c", "property": "relaxed structure and formation energy", "method": {"name": "r²SCAN+rVV10", "program": "dft", "known_error": "On molecular and organic crystals with hydrogen in our tests, none with a Hubbard U, it put 14 formation energies 0.1 eV per atom below their measured enthalpies, and made volumes 5% too small, on average. Its competing phases and elements may have used any of our builds. Put on one zero, their energies agreed within 0.13 meV per atom in nine of ten, but about one magnetic run in fifty ended in another state."}, "notes": ["The hull is built from a list of measured and predicted phases of these elements, in the same method. Most of those were relaxed by a learned potential and then loosely by DFT, which in a few left the potential's cell as it was.", "The formation energy leaves out zero-point energy, which matters with so much hydrogen.", "The cohesive energy is relative to free atoms, and not to free molecules.", "An organic compound can lie far above the hull and still keep, since its bonds change only over high barriers.", "The groups are judged by their atoms' distances, and leave out bonds to metals.", "A label such as C1 counts that element's sites, in the structure's order.", "The formation energy is relative to graphite, H₂ molecules, N₂ molecules and F₂ molecules.", "Our list of phases has no other structure of this formula, so none was compared.", "In a crystal of molecules, the gap in r²SCAN+rVV10 was typically 35 to 45% narrower than by G₀W₀ in our tests."], "values": {"formation_energy_eV_per_atom": -0.104, "energy_above_hull_meV_per_atom": 378, "cohesive_energy_eV_per_atom": 5.21, "band_gap_eV": 2.15, "gap_is_direct": true, "least_direct_gap_eV": 2.15, "density_g_per_cm3": 1.55, "volume_Å3_per_atom": 9.76, "magnetic_order": "none", "covalent_groups_of_non_metals_per_formula_unit": {"C12H8F2N2": 1}, "dimensions_of_bonding": 0, "is_polar": false, "nearest_neighbours_Å": {"C–H": 1.08, "N–N": 1.26, "C–F": 1.35, "C–C": 1.38}, "neighbours": {"C1, C3, C4 and C6": "1 H at 1.08 Å and 2 C at 1.38 to 1.40 Å (C–C–C 118 to 121°)", "C2": "2 C at 1.40 Å and 1 N at 1.41 Å", "C5": "1 F at 1.35 Å and 2 C at 1.38 and 1.39 Å", "H1, H2, H3 and H4": "1 C at 1.08 Å", "N": "1 N at 1.26 Å and 1 C at 1.41 Å (N–N–C 115°)", "F": "1 C at 1.35 Å"}, "lowest_mixture_of_other_formulas": [{"formula": "NH4F", "space_group": "P-43m", "share_of_atoms": 0.5, "formation_energy_eV_per_atom": -0.962, "structure_is_from": "our own calculations"}, {"formula": "C", "share_of_atoms": 0.5}], "energy_above_that_mixture_meV_per_atom": 378}, "measured": ["Measured at 100 K: a = 3.803 Å, b = 5.872 Å, c = 22.123 Å and β = 91.26° (Karanam and Choudhury, Crystal Growth & Design, 2013; COD 4508433). The relaxed volume is 5.1% smaller. In the measured cell, the relaxed fractional coordinates put every atom but H within 0.10 Å of its measured place, and every H within 0.25 Å. A measured place of H is often rough, above all where it was found with X-rays, which hardly see H and put it too near the atom that it is bonded to.", "Measured: volume 10.29 Å³/atom (100 K, diffraction).", "Measured: volume 9.99 Å³/atom (100 K, diffraction).", "Measured: volume 10.15 Å³/atom (100 K, diffraction)."], "structure": {"cell": {"a": 3.747, "b": 5.727, "c": 21.843, "beta": 91.5}, "sites": [["C", "4e", 0.0261, 0.0803, 0.3677], ["C", "4e", 0.0812, 0.1379, 0.4294], ["C", "4e", 0.1343, 0.2317, 0.3222], ["C", "4e", 0.241, 0.149, 0.9454], ["C", "4e", 0.2947, 0.0606, 0.8399], ["C", "4e", 0.3489, -0.004, 0.9006], ["H", "4e", 0.1025, 0.0837, 0.6441], ["H", "4e", 0.0964, 0.1907, 0.2742], ["H", "4e", 0.2741, 0.1066, 0.9933], ["H", "4e", 0.4742, 0.6697, 0.412], ["N", "4e", 0.0368, 0.0254, 0.5275], ["F", "4e", 0.4035, 0.5877, 0.296]], "relaxed_in": "r²SCAN+rVV10", "before_relaxation": {"source": "a measured one from the Crystallography Open Database", "space_group": "P2_1/c", "cell": {"a": 3.803, "b": 5.872, "c": 22.123, "beta": 91.26}, "sites": [["C", "4e", 0.0339, 0.0756, 0.3691], ["C", "4e", 0.0861, 0.1335, 0.4296], ["C", "4e", 0.1378, 0.2213, 0.3234], ["C", "4e", 0.2417, 0.1576, 0.9447], ["C", "4e", 0.2916, 0.0749, 0.8407], ["C", "4e", 0.3453, 0.0102, 0.8999], ["H", "4e", 0.0743, 0.0655, 0.6411], ["H", "4e", 0.1045, 0.1825, 0.282], ["H", "4e", 0.2761, 0.117, 0.986], ["H", "4e", 0.4509, 0.6321, 0.4097], ["N", "4e", 0.0307, 0.0283, 0.527], ["F", "4e", 0.3963, 0.5717, 0.2964]]}}, "notes_on_the_results": {"notes": ["DFT reaches this structure both by itself and after a learned potential has taken the relaxation's first steps. No distortion of lower symmetry was looked for, except any that an order of spins or orbitals brings, so the crystal may be unstable against one.", "Its volume ends 5% smaller than in the measured structure from which it began. The calculation leaves out thermal and zero-point expansion.", "The strongest bonds, judged by their lengths, form separate C₁₂H₈N₂F₂ groups, and the shortest contact between those is H–H at 2.10 Å. Between atoms other than H it is C–F at 3.25 Å.", "The NH₄F in the mixture lies 11 meV per atom below a measured form, which is in space group P6_3mc (COD 2107259).", "No moments survive from a start with parallel spins.", "The band gap is direct, at the zone-boundary point k = (0.5, 0, 0). Here k is in the reciprocal axes of the conventional cell."]}, "run_times": {"relaxation_and_ground_state": ["The learned potential PET-MAD, first guess at the structure, which DFT may not use (48 atoms): 28 s on 4 vCPUs (Intel Xeon).", "r²SCAN+rVV10 single point, 2 runs (48 atoms, 20 k-points, spin-polarised): 6 to 24 s each on 16 vCPUs.", "r²SCAN+rVV10 relaxation, 5 runs (48 atoms): from 10 s (24 k-points, 2 steps) to 38 s (20 k-points, 16 steps) on 16 vCPUs (Intel Xeon), summing to 1.9 min.", "r²SCAN+rVV10 single point with band energies, 4 runs (48 atoms, 24 k-points): from 10 s (bands at 10 k-points) to 29 s (bands at 59 k-points) on 16 vCPUs (Intel Xeon), summing to 71 s.", "Together these used 59 vCPU-minutes."]}}